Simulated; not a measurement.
{"formula": "MgAu4Zn2Sn", "space_group": "R-3m", "property": "relaxed structure and formation energy", "method": {"name": "r²SCAN", "program": "dft", "known_error": "On alloys and other crystals with few anions or none in our tests, it missed measured formation enthalpies by 0.05 eV per atom and volumes by 1.5% on average. Its competing phases and elements may have used any of our builds. Put on one zero, their energies agreed within 0.13 meV per atom in nine of ten, but about one magnetic run in fifty ended in another state."}, "notes": ["A learned potential took the relaxation's first steps, and DFT finished it. No distortion of lower symmetry was looked for, except any that an order of spins or orbitals brings, so the crystal may be unstable against one.", "The values with spin–orbit coupling rest on a further run, with no atom moved. All the others leave it out.", "The hull is built from a list of measured and predicted phases of these elements, in the same method. Most of those were relaxed by a learned potential and then loosely by DFT, which in a few left the potential's cell as it was.", "In our tests the cohesive energies of 22 transition metals missed by 0.4 eV per atom on average, and a compound carries its elements' errors in proportion.", "The states at the Fermi level are averaged over about 0.1 eV.", "A label such as Au1 counts that element's sites, in the structure's order.", "Our list of phases has no other structure of this formula, so none was compared.", "r²SCAN puts grey tin, the reference for Sn, about 0.1 eV per atom too far below white tin, the metal (against the real difference in Mehl et al., arXiv:2010.07168). So a metal's formation energy can be about 0.1 eV too high for each Sn atom, as our fit to measured intermetallics also finds, with a wide scatter. That changes its energy above the hull only where elemental Sn is a competing phase."], "values": {"formation_energy_eV_per_atom": -0.23, "energy_above_hull_meV_per_atom": 84, "cohesive_energy_eV_per_atom": 2.93, "band_gap_eV": 0.0, "states_at_fermi_level_per_eV_per_atom": 0.3, "unenhanced_sommerfeld_coefficient_mJ_per_K2_per_mol_of_atoms": 0.72, "density_g_per_cm3": 12.18, "volume_Å3_per_atom": 18.09, "magnetic_order": "none", "formation_energy_with_spin_orbit_eV_per_atom": -0.232, "band_gap_with_spin_orbit_eV": 0.0, "states_at_fermi_level_with_spin_orbit_per_eV_per_atom": 0.31, "dimensions_of_bonding": 3, "is_polar": false, "nearest_neighbours_Å": {"Au–Zn": 2.63, "Mg–Au": 2.8, "Au–Sn": 2.93}, "neighbours": {"Mg": "8 Au (2 at 2.80 and 6 at 2.83 Å) and 6 Zn at 3.07 Å", "Au1": "1 Mg at 2.80 Å, 3 Zn at 2.82 Å, 3 Sn at 2.93 Å and 3 Au at 3.05 Å", "Au2": "4 Zn (3 at 2.63 and 1 at 2.83 Å), 3 Mg at 2.83 Å, 1 Sn at 3.02 Å and 3 Au at 3.05 Å", "Zn": "7 Au (3 at 2.63, 3 at 2.82 and 1 at 2.83 Å) and 3 Mg at 3.07 Å", "Sn": "8 Au (6 at 2.93 and 2 at 3.02 Å)"}, "shortest_distances_of_other_pairs_Å": {"Zn–Sn": 3.61}, "lowest_mixture_of_other_formulas": [{"formula": "AuZn", "space_group": "P2_13", "share_of_atoms": 0.5, "formation_energy_eV_per_atom": -0.232, "structure_is_by_analogy": true}, {"formula": "MgAuSn", "space_group": "F-43m", "share_of_atoms": 0.25, "formation_energy_eV_per_atom": -0.473, "structure_is_from": "the Materials Project"}, {"formula": "MgAu3", "space_group": "Cmcm", "share_of_atoms": 0.167, "formation_energy_eV_per_atom": -0.409, "structure_is_from": "the Materials Project"}, {"formula": "AuSn", "space_group": "P6_3/mmc", "share_of_atoms": 0.083, "formation_energy_eV_per_atom": -0.13, "structure_is_from": "the Materials Project"}], "energy_above_that_mixture_meV_per_atom": 84}, "structure": {"cell": {"a": 4.467, "c": 25.126}, "sites": [["Mg", "3a", 0, 0, 0], ["Au", "6c", 0, 0, 0.1113], ["Au", "6c", 0, 0, 0.3797], ["Zn", "6c", 0, 0, 0.267], ["Sn", "3b", 0, 0, 0.5]], "relaxed_in": "r²SCAN", "before_relaxation": {"source": "a calculated one from the Alexandria database", "space_group": "R-3m", "cell": {"a": 4.52, "c": 25.291}, "sites": [["Mg", "3a", 0, 0, 0], ["Au", "6c", 0, 0, 0.1112], ["Au", "6c", 0, 0, 0.3762], ["Zn", "6c", 0, 0, 0.2623], ["Sn", "3b", 0, 0, 0.5]]}}, "notes_on_the_results": {"notes": ["The formation energy is relative to hcp Mg, fcc Au, hcp Zn and grey Sn.", "The AuZn in the mixture lies 10 meV per atom below a measured form, which is in space group Pm-3m (COD 1510322).", "No lower state came from starting with parallel spins."]}, "run_times": {"relaxation_and_ground_state": ["The learned potential PET-MAD, first guess at the structure, which DFT may not use (8 atoms): 11 s on 4 vCPUs (AMD EPYC).", "r²SCAN single point, 5 runs (8 atoms): from 6 s (256 k-points, light settings) to 13 s (722 k-points) on 4 vCPUs (AMD EPYC), summing to 52 s.", "r²SCAN relaxation (8 atoms, 338 k-points, 8 steps): 13 s on 16 vCPUs (AMD EPYC).", "r²SCAN single point with band energies (8 atoms, 392 k-points, bands at 180 k-points): 12 s on 16 vCPUs (AMD EPYC).", "r²SCAN single point with density of states (8 atoms, 196 k-points, 1,568-point k-mesh for the density of states): 16 s on 4 vCPUs (AMD EPYC).", "r²SCAN+SOC single point with density of states (8 atoms, 196 k-points, 1,568-point k-mesh for the density of states): 24 s on 16 vCPUs (AMD EPYC).", "Together these used 18 vCPU-minutes."]}}